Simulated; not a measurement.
{"formula": "AgAuIn2S4", "space_group": "I-42m", "property": "lattice thermal conductivity", "of": {"temperature_K": 300}, "method": {"name": "harmonic phonons by finite displacements in r²SCAN+rVV10", "program": "Our DFT code for the forces and phonopy 4.13 for the interpolation, with our own scripts for the force constants and sums", "known_error": "In our tests of r²SCAN, 11 of 136 crystals with a measured structure had an imaginary mode, and in 7 crystals whose lowest mode was at 20i to 73i cm⁻¹, VASP's lay within 9 cm⁻¹ of it."}, "notes": ["The values leave out spin–orbit coupling.", "The remaining notes are on the crystal's structure and ground state.", "The ground state's two gaps alone don't show whether spin–orbit coupling has inverted the bands.", "r²SCAN+rVV10 puts Cu's and Ag's filled d levels too high, so such a compound's gap is typically 0.6 to 1.1 eV too narrow, and can close."], "caution": "Some of these results are doubtful; see the notes after them.", "values": {"conductivity_W_per_m_K": null}, "structure": {"cell": {"a": 5.677, "c": 11.906}, "sites": [["Ag", "2a", 0, 0, 0], ["Au", "2b", 0, 0, 0.5], ["In", "4d", 0, 0.5, 0.25], ["S", "8i", 0.2477, 0.2477, 0.3729]], "relaxed_in": "r²SCAN+rVV10", "starting_structure": "a calculated one from the Alexandria database"}, "ground_state": {"method": "r²SCAN+rVV10", "program": "our DFT code", "energy_above_hull_meV_per_atom": 94, "magnetic_order": "none"}, "notes_on_the_results": {"notes": ["No conductivity was calculated, since the Boltzmann equation needs every phonon to be real.", "With so small a gap the electrons are smeared by 0.15 eV, as a metal's are, which can put some of them across it.", "There are imaginary modes at 4 of the 4 wavevectors that were calculated. The lowest calculated mode is 33i cm⁻¹ at Γ. It has 58% of its kinetic energy on Au and 33% on In, and moves the atoms mostly perpendicular to c. Au moves furthest. So the crystal would distort at 0 K, unless zero-point motion prevents it. Heat can make such a structure stable, which harmonic phonons can't show."]}, "run_times": {"this_property": ["Our DFT code, r²SCAN+rVV10 single point (8 atoms, 576 k-points): 17 s on 4 vCPUs (AMD EPYC).", "Our DFT code, r²SCAN+rVV10 single point, 34 runs: from 20 s (8 atoms, 576 k-points) to 76 s (16 atoms, 288 k-points) on 16 vCPUs, summing to 24 min.", "phonopy, phonon spectrum and thermal properties from given force constants (8 atoms): 1 s on 4 vCPUs (Intel Xeon).", "phonopy, phonon density of states from given force constants (8 atoms): 1 s on 4 vCPUs (Intel Xeon).", "Together these used 6.5 vCPU-hours."]}}